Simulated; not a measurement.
{"formula": "BaCa3Rh", "space_group": "Pm-3m", "property": "electric field gradients and quadrupole couplings", "method": {"name": "r²SCAN", "program": "dft", "known_error": "These runs use the DFT code's usual PAW data, as the ground state did."}, "notes": ["The gradients are for atoms at rest. Vzz is the tensor's principal value of largest size. A coupling is the size of eQVzz/h, for the isotope's tabulated quadrupole moment Q (Stone, IAEA, INDC(NDS)-0833, 2021).", "The remaining notes are on the crystal's structure and ground state.", "r²SCAN can give a metal moments that are too large, or that the real one lacks, and can choose the wrong order."], "caution": "Some of these results are doubtful; see the notes after them.", "structure": {"cell": {"a": 5.694}, "sites": [["Ba", "1a", 0, 0, 0], ["Ca", "3c", 0, 0.5, 0.5], ["Rh", "1b", 0.5, 0.5, 0.5]], "relaxed_in": "r²SCAN", "starting_structure": "a calculated one from the Alexandria database"}, "values": {"sites": {"Ba": {"Vzz_1e21_V_per_m2": -0.33, "asymmetry": 0.0, "isotope": "137Ba", "quadrupole_coupling_size_MHz": 1.87, "highest_NQR_line_MHz": 0.933}, "Ca": {"Vzz_1e21_V_per_m2": -4.55, "asymmetry": 0.0, "Vzz_axis": "along ⟨100⟩ (towards a neighbouring Rh)", "isotope": "43Ca", "quadrupole_coupling_size_MHz": 4.49, "highest_NQR_line_MHz": 0.962}, "Rh": {"Vzz_1e21_V_per_m2": null}}}, "ground_state": {"method": "r²SCAN", "program": "dft", "energy_above_hull_meV_per_atom": null, "magnetic_order": "antiferromagnetic"}, "notes_on_the_results": {"notes": ["In 10²¹ V/m², Vzz comes out as −0.33 (asymmetry 0.00) at Rh. That isn't given as a value, since it changes much with the k-points.", "Among the atoms of Ca, Vzz lies along 3 different directions.", "At Ba, a coarser mesh of k-points may change the gradient by up to a quarter, or by 0.04 × 10²¹ V/m² where it is small.", "The gradients are those of the magnetic state, whose order, uneven filling of the orbitals or slight distortion can give a site a gradient or an asymmetry that the structure's symmetry forbids. Where it makes a site's atoms differ, the largest is given. Vzz runs from −4.55 to −4.18 at Ca and from −0.33 to −0.25 at Rh. An NQR line leaves out the hyperfine field of that order, which would split it.", "The remaining notes are on the crystal's structure and ground state.", "In its magnetic order, a distortion shifts atoms by up to 0.03 Å, which is averaged out in the structure that is given.", "We don't give the energy above the hull, which is in doubt."]}, "run_times": {"this_property": ["r²SCAN single point with electric field gradients (20 atoms, 256 k-points, spin-polarised): 91 s on 16 vCPUs (AMD EPYC).", "r²SCAN single point with electric field gradients on a coarser k-mesh as a check (20 atoms, 144 k-points, spin-polarised): 7.0 min on 4 vCPUs (Intel Xeon).", "Together these used 52 vCPU-minutes."]}}